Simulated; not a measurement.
{"formula": "Eu2SiO4", "space_group": "P2_1/c", "property": "Mössbauer parameters", "of": {"nucleus": "151Eu"}, "method": {"name": "r²SCAN", "program": "dft", "known_error": "In our tests its isomer shifts missed 26 measured ones by 1.3 mm/s on average, of a range of 14."}, "notes": ["The parameters are for atoms at rest. Velocities are for the γ ray of 21.54 keV. The coupling is eQVzz, for the ground level's tabulated quadrupole moment Q of +903 mb (Stone, IAEA, INDC(NDS)-0833, 2021). A site's number counts its element's sites in the structure's order.", "The isomer shift is against EuF₃, from the density at the nucleus by a straight line that is fitted to the measured shifts of 26 sites. It spreads the shifts of Eu(II) about half as widely again as they are measured. For Eu(III) it has held only in oxides and a fluoride. Beside Cl and Br, r²SCAN left that ion partly divalent, and its shift 4 mm/s too low. We haven't compared this nucleus's calculated couplings with measured ones.", "Spin–orbit coupling is left out, which can move the gradients at and beside Eu. In our tests it moved some heavy elements' by next to nothing, and Bi's in Bi₂Se₃ by over half.", "The gradients are those of the magnetic state, whose order, uneven filling of the orbitals or slight distortion can give a site a gradient or an asymmetry that the structure's symmetry forbids.", "Where the asymmetry is near 1, the signs and Vzz's axis say little.", "The remaining notes are on the crystal's structure and ground state.", "r²SCAN can make the volume of a compound of divalent Eu 5% too small.", "r²SCAN puts europium's filled 4f states too high, so the real gap may be much wider than r²SCAN's.", "r²SCAN can choose the wrong magnetic order, or give one to a crystal that really has none."], "structure": {"cell": {"a": 5.655, "b": 7.073, "c": 10.918, "beta": 117.53}, "sites": [["Eu", "4e", 0.0248, -0.0001, 0.3023], ["Eu", "4e", 0.3104, 0.6575, 0.5761], ["Si", "4e", 0.3401, 0.2205, 0.5816], ["O", "4e", 0.1498, 0.176, 0.1385], ["O", "4e", 0.2516, 0.1832, 0.9289], ["O", "4e", 0.2872, 0.5051, 0.0689], ["O", "4e", 0.3453, 0.7351, 0.3187]], "relaxed_in": "r²SCAN", "starting_structure": "a calculated one from the Materials Project"}, "values": {"sites": {"Eu1": {"isomer_shift_mm_per_s": -13.2, "quadrupole_coupling_mm_per_s": 10.38, "Vzz_1e21_V_per_m2": 8.26, "asymmetry": 0.95, "Vzz_axis": "at 65° to its shortest bond (to O)"}, "Eu2": {"isomer_shift_mm_per_s": -13.4, "quadrupole_coupling_mm_per_s": -15.49, "Vzz_1e21_V_per_m2": -12.3, "asymmetry": 0.58, "Vzz_axis": "at 24° to its shortest bond (to O)"}}, "mean_isomer_shift_mm_per_s": -13.3}, "ground_state": {"method": "r²SCAN", "program": "dft", "energy_above_hull_meV_per_atom": 0, "magnetic_order": "ferromagnetic"}, "notes_on_the_results": {"notes": ["No hyperfine field is given, since in our tests at Eu and Gd its contact part was 3 to 8 times the whole measured field."]}, "run_times": {"this_property": ["r²SCAN single point with electric field gradients (28 atoms, 108 k-points, spin-polarised): 85 s on 16 vCPUs (AMD EPYC)."]}}